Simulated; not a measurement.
{"formula": "MgV4O10", "space_group": "Amm2", "property": "band gap", "method": {"name": "HSE06, without phonons or spin–orbit coupling", "program": "dft", "known_error": "In our tests on seven magnetic oxides of Ti or V, HSE06's gap was 0.9 to 2.2 eV wider than the measured one."}, "notes": ["Whether the gap is direct is judged in the zone of the magnetic cell, which is twice as large as the crystal's primitive cell and folds its bands.", "HSE06 can hold up moments and open a false gap in a compound that is really a metal, as many with one d electron or a mixed valence are.", "The remaining notes are on the crystal's structure and ground state.", "r²SCAN+U can choose the wrong magnetic order, or give one to a crystal that really has none.", "A U can give moments to a compound with one d electron that really has none, as it does the metal SrVO₃, and VO₂, whose ions really pair."], "values": {"band_gap_eV": 1.91, "gap_type": "direct", "least_direct_gap_eV": 1.91, "sizes_of_the_largest_moments_within_atomic_spheres_μB": {"V": 0.7}}, "structure": {"cell": {"a": 11.167, "b": 3.605, "c": 10.057}, "sites": [["Mg", "2a", 0, 0, 0], ["V", "4c", 0.1509, 0, 0.3076], ["V", "4c", 0.3514, 0, 0.9044], ["O", "2a", 0, 0, 0.4083], ["O", "2b", 0.5, 0, 0.8393], ["O", "4c", 0.1218, 0, 0.1491], ["O", "4c", 0.1735, 0, 0.8719], ["O", "4c", 0.3201, 0, 0.3559], ["O", "4c", 0.3669, 0, 0.0589]], "relaxed_in": "r²SCAN+U (U = 1 eV on V)", "starting_structure": "a calculated one from the Alexandria database"}, "ground_state": {"method": "r²SCAN+U", "program": "dft", "energy_above_hull_meV_per_atom": 67, "band_gap_eV": 0.54, "magnetic_order": "antiferromagnetic"}, "notes_on_the_results": {"notes": ["The remaining notes are on the crystal's structure and ground state.", "Another structure of this formula, one from the Materials Project in space group P-1, lies 47 meV per atom below the crystal."]}, "run_times": {"this_property": ["HSE06 single point with band energies (30 atoms, 24 k-points, bands at 4 k-points, spin-polarised): 2.1 min on 16 vCPUs (AMD EPYC)."]}}